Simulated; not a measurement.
{"formula": "Li2VSiO5", "space_group": "P4/nmm", "property": "electronic permittivity and Born charges", "method": {"name": "HSE06 perturbation theory, with the ions held, on the structure from r²SCAN+U (U = 1 eV on V), in its magnetic order and averaged over that order's domains", "program": "dft", "known_error": "In our tests of HSE06 on 15 magnetic insulators, beside four in which it gave no value or didn't finish, the electronic permittivity was typically 6% from the measured one, and no crystal's mean error was much over 10%, except in two compounds of Eu, whose values were 20 and 51% too high."}, "notes": ["The indices and the reflectance, at normal incidence, hold well below the gap and above the vibrations, and the polarisability is by Clausius and Mossotti's relation. A single permittivity is a mean over directions, and the single index and the reflectance follow from the mean electronic permittivity. The principal indices are listed lowest first, and the birefringence is their spread.", "Tensors have x along a and y in the plane of a and b, and a Born tensor is that of the atom at its site's listed position, with a row for each direction of the field. An element's sites are numbered in the structure's order.", "The structure's stability wasn't tested in HSE06.", "The remaining notes are on the crystal's structure and ground state.", "r²SCAN+U can choose the wrong magnetic order, or give one to a crystal that really has none.", "A U can give moments to a compound with one d electron that really has none, as it does the metal SrVO₃, and VO₂, whose ions really pair."], "values": {"electronic_permittivity": 3.19, "refractive_index": 1.78, "principal_refractive_indices": [1.755, 1.8, 1.8], "birefringence": 0.044, "reflectance_below_the_gap": 0.079, "electronic_polarisability_Å3_per_formula_unit": 9.01, "electronic_permittivity_tensor": [[3.24, 0, 0], [0, 3.24, 0], [0, 0, 3.08]], "born_charges_e": [{"site": "Li", "mean": 1.16, "tensor": [[1.05, 0.08, 0.09], [0.08, 1.05, 0.09], [-0.03, -0.03, 1.37]]}, {"site": "V", "mean": 3.53, "tensor": [[3.64, 0, 0], [0, 3.64, 0], [0, 0, 3.32]]}, {"site": "Si", "mean": 3.34, "tensor": [[3.9, 0, 0], [0, 3.9, 0], [0, 0, 2.22]]}, {"site": "O1", "mean": -1.56, "tensor": [[-0.96, 0, 0], [0, -0.96, 0], [0, 0, -2.76]]}, {"site": "O2", "mean": -1.91, "tensor": [[-1.32, 0, 0], [0, -3.02, -0.21], [0, -0.07, -1.38]]}]}, "structure": {"origin_choice": 2, "cell": {"a": 6.339, "c": 4.455}, "sites": [["Li", "4d", 0, 0, 0], ["V", "2c", 0.25, 0.25, 0.4164], ["Si", "2b", 0.75, 0.25, 0.5], ["O", "2c", 0.25, 0.25, 0.784], ["O", "8i", 0.25, 0.5438, 0.2814]], "relaxed_in": "r²SCAN+U (U = 1 eV on V)", "starting_structure": "a measured one from the Crystallography Open Database"}, "ground_state": {"method": "r²SCAN+U", "program": "dft", "energy_above_hull_meV_per_atom": 0, "magnetic_order": "antiferromagnetic"}, "run_times": {"this_property": ["HSE06 single point (36 atoms, 12 k-points, spin-polarised): 3.9 min on 16 vCPUs (AMD EPYC).", "HSE06 DFPT permittivity and Born charges with their ground state (36 atoms, 12 k-points, further k-points of its own for the field's response, spin-polarised): 3.8 min on 32 vCPUs (AMD EPYC).", "Together these used 3.1 vCPU-hours."]}}